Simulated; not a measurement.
{"formula": "Ca6Si6O17(OH)2", "space_group": "P-1", "property": "orbital make-up of the electronic states", "method": {"name": "r²SCAN, with Löwdin's projections of the states", "program": "our DFT code", "known_error": "In our tests on 61 crystals, our DFT code and VASP agreed within 0.05 eV on a centre and 1 point on a share nine times in ten, but another choice of orbitals often changes a share by 10 to 60% of itself, and typically moves a centre by 0.1 eV, or by 0.3 for an early metal's d and 0.7 for a metal's p."}, "notes": ["Our DFT code projects the states on free atoms' orbitals, made orthogonal by Löwdin's method, and our own script averages over energy, so counts and shares are approximate.", "A shell's centre is the mean energy of the middle 80% of its filled states, over all its element's atoms, and its marks are the means around their 10% and 90% points. Its count includes its share of the bonds, so a formally empty shell has one too.", "What a shell has below the lowest energy that is counted, as in the 2s bands of N, O and F, is left out, so its count can be short.", "Energies are from the valence-band top, and states are counted down to −12 eV. A shell may have gaps between its marks, so its centre is a mean and needn't be a level. Weight in a distant band can pull a mark far out, and the centre too.", "The shares of the highest filled and the lowest empty state are means over any states that are degenerate with them. Those within 0.3 eV can differ, since a flatter band nearby can outweigh that state.", "The empty d shell of Ca is projected on for the shares, and not for the counts.", "The d shell of Ca is wide enough to take in part of the neighbours' states, so its weight in the filled states can be too high.", "The remaining notes are on the crystal's structure and ground state.", "The gap in r²SCAN is typically 20 to 30% too narrow, by our tests."], "caution": "Some of these results are doubtful; see the notes after them.", "values": {"filled_shells": {"H 1s": {"electrons_per_atom": 0.3, "centre_eV": -4.46, "lower_mark_eV": -5.0, "upper_mark_eV": -3.9}, "Si 3p": {"electrons_per_atom": 0.9, "centre_eV": -4.37, "lower_mark_eV": -7.4, "upper_mark_eV": -2.0}, "O 2p": {"electrons_per_atom": 5.2, "centre_eV": -2.39, "lower_mark_eV": -5.7, "upper_mark_eV": -0.5}}, "shares_within_0.3_eV_of_the_valence_band_top_percent": {"O 2p": 96, "Ca 3d": 2, "the rest": 2}, "shares_within_0.3_eV_of_the_conduction_band_bottom_percent": {"Ca 3d": 7, "H 1s": 3, "O 2p": 3, "Si 3p": 2, "the rest": 84}, "shares_of_the_highest_filled_state_percent": {"O 2p": 98, "Ca 3d": 1, "the rest": 2}, "shares_of_the_lowest_empty_state_percent": {"Ca 3d": 7, "H 1s": 3, "Si 3p": 2, "O 2p": 1, "the rest": 87}}, "structure": {"cell": {"a": 7.036, "b": 7.362, "c": 8.705, "alpha": 102.19, "beta": 90.49, "gamma": 90.06}, "sites": [["Ca", "1a", 0, 0, 0], ["Ca", "1c", 0, 0.5, 0], ["Ca", "2i", 0.1539, 0.343, 0.3583], ["Ca", "2i", 0.1565, 0.8387, 0.3661], ["H", "2i", 0.3606, 0.5497, 0.1878], ["Si", "2i", 0.2678, 0.2174, 0.7111], ["Si", "2i", 0.2691, 0.6377, 0.712], ["Si", "2i", 0.4452, 0.0451, 0.1825], ["O", "1d", 0.5, 0, 0], ["O", "2i", 0.1165, 0.7132, 0.8466], ["O", "2i", 0.117, 0.2094, 0.8467], ["O", "2i", 0.1681, 0.1394, 0.5421], ["O", "2i", 0.1693, 0.6327, 0.5434], ["O", "2i", 0.2209, 0.0495, 0.2036], ["O", "2i", 0.2245, 0.5526, 0.2007], ["O", "2i", 0.3441, 0.43, 0.7212], ["O", "2i", 0.4702, 0.11, 0.7277], ["O", "2i", 0.4717, 0.7531, 0.7294]], "relaxed_in": "r²SCAN", "starting_structure": "a calculated one from the Materials Project"}, "ground_state": {"method": "r²SCAN", "program": "our DFT code", "energy_above_hull_meV_per_atom": 4, "magnetic_order": "none"}, "notes_on_the_results": {"notes": ["The rest of the states lies in shells that aren't named, such as most elements' outer s, or in no orbital, as between the atoms. At the conduction-band bottom it is so large that the named shells are a poor description. Most metals' empty p shells aren't projected on, so their neighbours' counts and shares take in part of that weight."]}, "run_times": {"this_property": ["Our DFT code, r²SCAN single point with density of states, 2 runs (33 atoms, 48 k-points, 448-point k-mesh for the density of states): 1.8 to 2.8 min each on 16 vCPUs (Intel Xeon).", "Of these, the runs added for the analysis of the shells (methods run: r²SCAN) used 45 vCPU-minutes.", "Of these, the runs added for the analysis of the band edges (methods run: r²SCAN) used 29 vCPU-minutes.", "A calculation may also rest on runs that weren't added for it."]}}